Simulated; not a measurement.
{"formula": "CuAl2O4", "space_group": "Cm", "property": "orbital make-up of the electronic states", "method": {"name": "r²SCAN+U (U = 3 eV on Cu), with Löwdin's projections of the states", "program": "our DFT code", "known_error": "In our tests on eleven compounds of Cr to Ni, VASP's U, which acts on other orbitals than our DFT code's, gave the d states 1 to 9 points more of the valence edge, in one made the lowest empty state another band's, and moved the d states' centre up by up to 0.4 eV and the anion's p down by up to 0.6 in the five where those were compared, while another choice of orbitals often changes a share by 10 to 60% of itself."}, "notes": ["Our DFT code projects the states on free atoms' orbitals, made orthogonal by Löwdin's method, and our own script averages over energy, so counts and shares are approximate.", "A shell's centre is the mean energy of the middle 80% of its filled states, over all its element's atoms, and its marks are the means around their 10% and 90% points. Its count includes its share of the bonds, so a formally empty shell has one too.", "What a shell has below the lowest energy that is counted, as in the 2s bands of N, O and F, is left out, so its count can be short.", "Energies are from the valence-band top, and states are counted down to −12 eV. A shell may have gaps between its marks, so its centre is a mean and needn't be a level. Weight in a distant band can pull a mark far out, and the centre too.", "The U lowers the filled states of the shell that it acts on and raises the empty ones, so these figures depend on its size.", "The shares of the highest filled and the lowest empty state are means over any states that are degenerate with them. Those within 0.3 eV can differ, since a flatter band nearby can outweigh that state.", "The rest of the states lies in shells that aren't named, such as most elements' outer s, or in no orbital, as between the atoms. Most metals' empty p shells aren't projected on, so their neighbours' counts and shares take in part of that weight.", "The remaining notes are on the crystal's structure and ground state.", "In our tests on ten oxides and oxychlorides of divalent Cu, the gap in r²SCAN with a U missed measured ones by 0.4 eV on average, and was from 1.0 too narrow to 0.4 too wide.", "r²SCAN+U can choose the wrong magnetic order, or give one to a crystal that really has none.", "With a U, an order of the d orbitals can distort a crystal far more than it really does."], "caution": "The crystal's structure or ground state is in some doubt; see the notes after the results.", "values": {"filled_shells": {"Cu 3d": {"electrons_per_atom": 9.2, "centre_eV": -3.85, "lower_mark_eV": -6.3, "upper_mark_eV": -1.5}, "Al 3p": {"electrons_per_atom": 0.7, "centre_eV": -5.05, "lower_mark_eV": -6.9, "upper_mark_eV": -2.7}, "O 2p": {"electrons_per_atom": 5.2, "centre_eV": -3.97, "lower_mark_eV": -6.7, "upper_mark_eV": -1.6}}, "shares_within_0.3_eV_of_the_valence_band_top_percent": {"O 2p": 53, "Cu 3d": 43, "Al 3p": 1, "the rest": 3}, "shares_within_0.3_eV_of_the_conduction_band_bottom_percent": {"Cu 3d": 75, "O 2p": 21, "Al 3p": 1, "the rest": 4}, "shares_of_the_highest_filled_state_percent": {"O 2p": 54, "Cu 3d": 42, "Al 3p": 1, "the rest": 3}, "shares_of_the_lowest_empty_state_percent": {"Cu 3d": 78, "O 2p": 18, "Al 3p": 1, "the rest": 4}}, "structure": {"cell": {"a": 9.78, "b": 5.745, "c": 14.055, "beta": 90.67}, "sites": [["Cu", "2a", 0, 0, 0], ["Cu", "2a", 0.0045, 0, 0.6194], ["Cu", "2a", 0.0113, 0, 0.3774], ["Cu", "2a", 0.3317, 0, 0.0408], ["Cu", "2a", 0.6608, 0, 0.7051], ["Cu", "2a", 0.6769, 0, 0.3363], ["Al", "2a", 0.1616, 0, 0.8288], ["Al", "2a", 0.3365, 0, 0.666], ["Al", "2a", 0.338, 0, 0.2864], ["Al", "2a", 0.5163, 0, 0.5012], ["Al", "2a", 0.66, 0, 0.9554], ["Al", "2a", 0.8398, 0, 0.1654], ["Al", "4b", 0.0847, 0.2468, 0.1664], ["Al", "4b", 0.2645, 0.2522, 0.5001], ["Al", "4b", 0.4077, 0.2505, 0.8317], ["O", "2a", 0.006, 0, 0.2373], ["O", "2a", 0.1653, 0, 0.1011], ["O", "2a", 0.1958, 0, 0.5724], ["O", "2a", 0.3277, 0, 0.9001], ["O", "2a", 0.3453, 0, 0.4178], ["O", "2a", 0.4789, 0, 0.7584], ["O", "2a", 0.5041, 0, 0.2347], ["O", "2a", 0.668, 0, 0.0884], ["O", "2a", 0.6861, 0, 0.5719], ["O", "2a", 0.8229, 0, 0.9012], ["O", "2a", 0.8454, 0, 0.4375], ["O", "2a", 0.9914, 0, 0.766], ["O", "4b", 0.0751, 0.2419, 0.9091], ["O", "4b", 0.104, 0.2769, 0.4277], ["O", "4b", 0.2515, 0.2642, 0.2433], ["O", "4b", 0.2528, 0.2156, 0.7491], ["O", "4b", 0.422, 0.2107, 0.5805], ["O", "4b", 0.4262, 0.2773, 0.0906]], "relaxed_in": "r²SCAN+U (U = 3 eV on Cu)", "starting_structure": "a calculated one from the Alexandria database"}, "ground_state": {"method": "r²SCAN+U", "program": "our DFT code", "energy_above_hull_meV_per_atom": 60, "magnetic_order": "antiferromagnetic"}, "notes_on_the_results": {"notes": ["The remaining notes are on the crystal's structure and ground state.", "The crystal's relaxation began in space group P3m1 with 42 atoms in the primitive cell, and didn't keep that symmetry.", "Another structure of this formula, one from the Materials Project in space group I4_1/amd, lies 18 meV per atom below the crystal.", "The electrons with a U may settle in several states, and this is the lowest that a search found in this cell."]}, "run_times": {"this_property": ["Our DFT code, r²SCAN+U single point with density of states (84 atoms, 54 k-points, 240-point k-mesh for the density of states, spin-polarised): 50 min on 16 vCPUs (AMD EPYC)."]}}